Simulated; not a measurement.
{"material": "PtIn₂ on AlSb(001)", "family": "metallic compounds on III–V and II–VI semiconductors", "design": {"semiconductor": "AlSb", "face": "(001)", "contact": "PtIn2"}, "name": "PtIn₂ on AlSb(001)", "semiconductor": "AlSb", "semiconductor_face": "(001)", "contact": "PtIn2", "contact_structure": "relaxed from COD 9009697", "contact_space_group": "Fm-3m", "spin": "none, so any magnetic order is left out", "terminating_element": null, "segregated_element": null, "method": "Periodic cells of alternating semiconductor and contact, each with two interfaces and its own orientation of the contact, which takes the strain. The learned potential PET-MAD chose each cell's endings and arrangement. Our DFT code then relaxed all but the semiconductor's middle in r²SCAN (PAW, 480 eV). A barrier joins r²SCAN's Fermi level to the bulk's HSE06 band edges through the electrostatic potential in that middle, with spin–orbit coupling in the valence edge. It and the interface energy are means of the cell's two interfaces. The interface energy is against the bulk semiconductor and the strained contact, whose strain energy is the learned potential's, at the chemical potentials given, which are in the middle of any range that is left free, and against the pure element for any added atoms. That with no reservoir has each cell at the potentials that favour it least, of those that the two crystals allow. A relaxation has settled once its forces are under 0.12 eV/Å and the next step promises under 0.03 eV, or once they are under 0.35 eV/Å and two steps have gained under 0.03 eV.", "check_against_measurements": {"summary": "This method failed its comparison with measurements on such contacts. Against 47 published barriers of cleanly laid contacts on III–V crystals, nearly all pure metals and two on an antimony-covered face, it was 0.30 eV off (root mean square), and 0.19 eV too low on average. The difference between two contacts on one crystal was 0.22 eV off, which is worse than the 0.17 eV of predicting none, though the difference between two semiconductors under one metal did beat that. These compounds, the ordered alloys and interface energies are unchecked. So these values are this method's, and aren't known to be a real contact's.", "properties": {}}, "notes": ["with one cell, the barrier is that of the arrangement found, and another search could give a different one", "every interface is clean and at 0 K; the search lets the outer 3 to 4 Å of each crystal mix, which for a reactive metal can take up most or all of the contact, as that may be only 11 Å thick", "the search is short and can miss the lowest arrangement, and the barriers have no image lowering or band bending", "the k-mesh is shifted to leave out the zone's centre, so states at a band's very edge aren't sampled; a negative barrier means that the Fermi level lies in the band, and its size is rough", "VASP supplied the band edges' small steps from the k-mesh to the true extrema, and the spin–orbit shift"], "electron_barrier_eV": 0.58, "hole_barrier_eV": 0.99, "hse06_band_gap_eV": 1.57, "interface_energy_J_per_m2": 0.23, "interface_energy_with_no_reservoir_J_per_m2": 1.03, "values_are": "means over the cells", "cells_without_a_result": 0, "barrier_standard_error_eV": 0.16, "barrier_standard_error_is": "from the difference between a cell's two interfaces", "chemical_potentials_against_the_elements_eV": {"Al": -0.27, "Sb": -0.27, "Pt": -0.91, "In": -0.46}, "cells": [{"contact_face": "(100)", "contact_strains_percent": [-3.5, -3.5], "area_angstrom2": 38.2, "formula": "Al18In16Pt11Sb14", "electron_barrier_eV": 0.58, "hole_barrier_eV": 0.99, "interface_energy_J_per_m2": 0.23, "rough_electron_barriers_at_the_semiconductors_upper_and_lower_faces_from_the_field_in_its_middle_eV": [0.74, 0.42], "depth_of_the_deepest_atom_whose_bonding_differs_from_the_bulks_angstrom": 4.6, "k_mesh": [4, 4, 1], "largest_force_eV_per_angstrom": 0.061, "relaxation_settled": true, "thickest_mixed_layer_angstrom": 0.5, "contact_atoms": 27, "contact_atoms_over_3.6_angstrom_from_the_semiconductors": 15, "structure_from_the_learned_potential": {"lattice_angstrom": [[4.37, 4.37, 0.0], [-4.37, 4.37, 0.0], [-0.018, 0.736, 37.817]], "species": ["In", "In", "In", "In", "Pt", "Pt", "Al", "Al", "Al", "Al", "Sb", "Sb", "Al", "Al", "Sb", "Sb", "Al", "Al", "Sb", "Sb", "Al", "Al", "Sb", "Sb", "Al", "Al", "Sb", "Sb", "Al", "Al", "Sb", "Sb", "Al", "Al", "Sb", "Sb", "Pt", "Al", "Al", "Pt", "Pt", "In", "In", "In", "In", "Pt", "Pt", "In", "In", "In", "In", "Pt", "Pt", "In", "In", "In", "In", "Pt", "Pt"], "cartesian_positions_angstrom": [[2.199, 2.19, -11.936], [-2.171, 2.19, -11.936], [0.013, 0.004, -11.881], [0.013, 4.375, -11.881], [-2.175, 4.37, -10.05], [2.195, 4.371, -10.05], [-2.173, 6.557, -8.972], [-2.174, 2.186, -8.972], [0.009, 0.0, -8.804], [0.009, 4.37, -8.804], [0.001, 2.186, -7.001], [0.001, 6.556, -7.001], [-2.185, 2.185, -5.408], [2.185, 2.185, -5.408], [-2.185, 4.37, -3.863], [2.185, 4.37, -3.863], [0.0, 0.0, -2.318], [0.0, 4.37, -2.318], [0.0, 2.185, -0.772], [0.0, 6.555, -0.772], [2.185, 6.555, 0.772], [2.185, 2.185, 0.772], [-2.185, 4.37, 2.318], [2.185, 4.37, 2.318], [0.0, 0.0, 3.863], [0.0, 4.37, 3.863], [0.0, 2.185, 5.408], [0.0, 6.555, 5.408], [-2.172, 2.192, 6.94], [2.169, 2.192, 6.942], [2.214, 4.378, 8.502], [-2.21, 4.375, 8.502], [0.002, 4.354, 9.987], [0.001, 8.62, 10.087], [0.003, 2.193, 11.536], [0.004, 5.677, 12.436], [0.007, 8.388, 12.455], [2.138, 3.001, 12.938], [-2.128, 2.998, 12.94], [-2.094, 5.14, 14.111], [2.098, 5.138, 14.113], [0.003, 0.709, 15.626], [0.002, 5.107, 15.881], [2.179, 2.918, 15.894], [-2.176, 2.918, 15.894], [0.0, 2.889, 17.524], [0.001, 7.323, 17.52], [0.001, 5.108, 19.179], [0.0, 0.736, 19.186], [2.188, 2.92, 19.194], [-2.186, 2.921, 19.195], [2.18, 5.104, 20.87], [-2.182, 5.104, 20.871], [-2.187, 2.921, 22.546], [2.183, 2.921, 22.546], [-0.001, 0.738, 22.547], [-0.001, 5.108, 22.555], [-0.004, 2.922, 24.21], [-0.004, 7.294, 24.21]]}, "structure_relaxed_in_r2scan": {"lattice_angstrom": [[4.37, 4.37, 0.0], [-4.37, 4.37, 0.0], [-0.014, 0.753, 37.735]], "species": ["In", "In", "In", "In", "Pt", "Pt", "Al", "Al", "Al", "Al", "Sb", "Sb", "Al", "Al", "Sb", "Sb", "Al", "Al", "Sb", "Sb", "Al", "Al", "Sb", "Sb", "Al", "Al", "Sb", "Sb", "Al", "Al", "Sb", "Sb", "Al", "Al", "Sb", "Sb", "Pt", "Al", "Al", "Pt", "Pt", "In", "In", "In", "In", "Pt", "Pt", "In", "In", "In", "In", "Pt", "Pt", "In", "In", "In", "In", "Pt", "Pt"], "cartesian_positions_angstrom": [[2.193, 2.188, -11.986], [-2.174, 2.188, -11.986], [0.01, 0.001, -11.883], [0.01, 4.372, -11.892], [-2.182, 4.367, -10.053], [2.201, 4.367, -10.053], [-2.174, 6.552, -9.043], [-2.176, 2.182, -9.043], [0.01, -0.001, -8.832], [0.01, 4.371, -8.846], [0.001, 2.188, -6.992], [0.001, 6.552, -6.991], [-2.185, 2.185, -5.408], [2.185, 2.185, -5.408], [-2.185, 4.37, -3.863], [2.185, 4.37, -3.863], [0.0, 0.0, -2.318], [0.0, 4.37, -2.318], [0.0, 2.185, -0.772], [0.0, 6.555, -0.772], [2.185, 6.555, 0.772], [2.185, 2.185, 0.772], [-2.185, 4.37, 2.318], [2.185, 4.37, 2.318], [0.0, 0.0, 3.863], [0.0, 4.37, 3.863], [0.0, 2.185, 5.408], [0.0, 6.555, 5.408], [-2.172, 2.182, 6.949], [2.172, 2.182, 6.949], [2.204, 4.362, 8.5], [-2.204, 4.362, 8.499], [-0.0, 4.335, 10.015], [0.0, 8.627, 10.077], [0.001, 2.159, 11.547], [0.0, 5.651, 12.445], [0.001, 8.326, 12.428], [2.139, 2.966, 12.959], [-2.137, 2.966, 12.958], [-2.123, 5.117, 14.082], [2.122, 5.117, 14.083], [-0.001, 0.708, 15.682], [-0.001, 5.136, 15.895], [2.192, 2.906, 15.899], [-2.196, 2.906, 15.899], [-0.002, 2.935, 17.474], [-0.002, 7.335, 17.516], [-0.004, 5.124, 19.21], [-0.003, 0.775, 19.185], [2.189, 2.951, 19.187], [-2.193, 2.951, 19.187], [2.185, 5.136, 20.841], [-2.193, 5.136, 20.841], [-2.19, 2.942, 22.507], [2.18, 2.943, 22.507], [-0.004, 0.751, 22.529], [-0.004, 5.124, 22.519], [-0.005, 2.932, 24.169], [-0.005, 7.313, 24.175]]}}], "notes_on_the_results": {"notes": ["the search could add or remove atoms at the chemical potentials given, as if from a reservoir, and the interface energy includes what that gained; had the two crystals been their only source, with pure elements left over, the same cells would give 1.03 J/m², or less if those elements reacted in turn"]}, "run_times": ["structure search with the learned potential PET-MAD (59 atoms): 360 s on 16 vCPUs (AMD EPYC).", "r²SCAN relaxation in our DFT code (59 atoms): 54 s on 16 vCPUs (Intel Xeon).", "r²SCAN single point in our DFT code (59 atoms): 81 s on 16 vCPUs (AMD EPYC)."]}